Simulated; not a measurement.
{"formula": "LiTaO3", "space_group": "R3c", "property": "a dopant's or impurity's charge states, levels and formation energy", "of": {"defect": "Co on Li's site"}, "series": ["Guests on Li's site in LiTaO3 (R3c)", "Co on Li's site in different crystals"], "results": {"r²SCAN": {"method": {"name": "r²SCAN supercell at one k-point, searched from several starting structures in PBEsol, corrected for its size, and set against HSE06's band edges, with the energies of the states that are stable or nearly so from a larger supercell of 190 atoms", "program": "VASP 6.6.1 for the supercells and the alignment of the band edges, and our DFT code for the host's permittivities, gap in HSE06 and competing phases, with our own scripts for the search, the relaxations and the size correction", "known_error": "As it's run here, against 45 measured levels of 3d metals on a site (19 in Si or Ge), this method was 0.21 eV off on average, or 17% of the gap (101% at worst), and mostly too high, where guessing mid-gap is 24% off. Any that it didn't find in the gap (8) count as at its edge. That missed our pass mark, since it often mistook the change from one guest to another. As it's run here, 30 levels of 3d metals were 0.19 eV from measured ones on average, or 22% of their mean depth, and mostly too high. Any that it didn't find in the gap (1) count as at its edge. The tests of the method as it's run here weren't blind: the calculation, and our rules for which values count, were refined after results on those cases had been seen, though nothing was fitted to them. With earlier builds and no larger supercell, a blind test passed our mark on 28 levels of Ti to Cu, nearly all in tetrahedral semiconductors, whose depths were 0.18 eV from measured ones on average (21% of the mean depth), though both in gaps of over 3.5 eV were 0.8 eV too high. Formation energies were checked only for 8 interstitial 3d metals in Si, and were 0.43 eV (16%) from measured ones on average, and mostly too low.", "formation_energies": "They are VASP's, all lowered by 0.09 eV, which is our DFT code's difference from it on single points at a charge of +1, each with its own elements. That is because VASP's PAW files here are lighter. At a charge of +5 the shifted energy still lies about 0.16 eV above our DFT code's."}, "values": {"host_band_gap_in_HSE06_eV": 5.44, "stable_charges": [5, 4, 3, 2, 1, 0], "further_charges_may_be_stable": true, "transition_levels": [{"charges": "+5/+4", "above_valence_band_eV": 0.59, "below_conduction_band_eV": 4.85}, {"charges": "+4/+3", "above_valence_band_eV": 0.81, "below_conduction_band_eV": 4.63}, {"charges": "+3/+2", "above_valence_band_eV": 1.35, "below_conduction_band_eV": 4.08}, {"charges": "+2/+1", "above_valence_band_eV": 2.48, "below_conduction_band_eV": 2.96}, {"charges": "+1/0", "above_valence_band_eV": 4.09, "below_conduction_band_eV": 1.34}], "formation_energy_with_fermi_level_at_valence_band_top_eV": {"+5": -8.46, "+4": -7.87, "+3": -7.06, "+2": -5.71, "+1": -3.23, "0": 0.86}, "formation_energy_with_fermi_level_in_mid_gap_eV": -0.52, "growth_for_these_energies": {"favours_the_defect": "most", "chemical_potentials_from_elements_at_0_K_eV": {"Co": 0.0, "Li": -2.55}, "in_equilibrium_with": ["elemental Co", "solid CoTa₂O₆ from the Materials Project"]}, "unpaired_electrons": {"+5": 3, "+4": 2, "+3": 1, "+2": 0, "+1": 3, "0": 2}, "capture_of_a_carrier": {"charge_before": 3, "captures": "electron", "zero_phonon_line_eV": 4.09, "relaxation_energy_eV": 0.76, "mean_phonon_energy_meV": 71, "huang_rhys_factor": 10.6, "classical_barrier_to_nonradiative_capture_eV": 3.67, "emission_peak_if_radiative_eV": 3.33, "emission_width_at_300_K_eV": 0.58}}, "bader_charges": {"method": "Bader's partition of r²SCAN's density in our DFT code, on VASP's structures and spins, in units of e. They are usually much smaller than formal charges.", "by_the_cell's_charge": {"+5": {"guest": 1.78, "atom_that_it_replaces": 0.91, "nearest_neighbours": [{"element": "O", "count": 6, "mean_charge": -1.05, "in_the_perfect_crystal": -1.32}]}, "+4": {"guest": 1.75, "atom_that_it_replaces": 0.91, "nearest_neighbours": [{"element": "O", "count": 6, "mean_charge": -1.12, "in_the_perfect_crystal": -1.32}]}, "+3": {"guest": 1.68, "atom_that_it_replaces": 0.91, "nearest_neighbours": [{"element": "O", "count": 6, "mean_charge": -1.19, "in_the_perfect_crystal": -1.32}]}, "+2": {"guest": 1.5, "atom_that_it_replaces": 0.91, "nearest_neighbours": [{"element": "O", "count": 6, "mean_charge": -1.24, "in_the_perfect_crystal": -1.32}]}, "+1": {"guest": 1.39, "atom_that_it_replaces": 0.91, "nearest_neighbours": [{"element": "O", "count": 6, "mean_charge": -1.31, "in_the_perfect_crystal": -1.32}]}, "0": {"guest": 1.0, "atom_that_it_replaces": 0.91, "nearest_neighbours": [{"element": "O", "count": 6, "mean_charge": -1.31, "in_the_perfect_crystal": -1.32}]}}}, "second_code": {"method": "Our DFT code repeated the stable states in r²SCAN as single points on VASP's structures and spins, with its own PAW files and its own energies of the elements. It then searched each for a lower electronic state, with the spin free and the atoms held. The structures, the band edges, any change in a larger supercell and any hydrogen-like estimate are taken from the first calculation, so those aren't checked.", "levels_above_valence_band": {"(+5/+4)": {"VASP_eV": 0.59, "dft_eV": 0.61, "difference_as_percent_of_the_gap": 0.3}, "(+4/+3)": {"VASP_eV": 0.81, "dft_eV": 0.84, "difference_as_percent_of_the_gap": 0.6}, "(+3/+2)": {"VASP_eV": 1.35, "dft_eV": 1.45, "difference_as_percent_of_the_gap": 1.7}, "(+2/+1)": {"VASP_eV": 2.48, "dft_eV": 2.49, "difference_as_percent_of_the_gap": 0.3}, "(+1/0)": {"VASP_eV": 4.09, "dft_eV": 4.13, "difference_as_percent_of_the_gap": 0.6}}, "formation_energy_from_the_elements_in_mid_gap": {"VASP_eV": 2.12, "dft_eV": 2.04, "difference_as_percent": -4.1}, "search_by_charge": {"+5": "It found no state more than 0.05 eV lower.", "+4": "It found no state more than 0.05 eV lower.", "+3": "It found no state more than 0.05 eV lower.", "+2": "It found no state more than 0.05 eV lower.", "+1": "It found no state more than 0.05 eV lower.", "0": "It found no state more than 0.05 eV lower."}}, "g0w0": {"method": "Our DFT code ran G₀W₀ from r²SCAN, without spin–orbit coupling, on the host's own cell, with a k-mesh of 3×3×3, and on the defect's closed shells, with the supercell's 80 sites and one k-point. A closed shell's quasiparticle gives the level with the atoms held, and our own code corrects that for the cell's size, taking its charge as a point. VASP's energy of the relaxation that follows is added where an electron leaves, and subtracted where one arrives. A level that takes several electrons at once is the mean of its steps. These levels weren't converged in the cell's size or checked against measurements, and a d or f level can depend strongly on the functional from which G₀W₀ starts.", "host's_gap_eV": 5.8, "levels": {"(+3/+2)": {"r²SCAN's_level_as_percent_of_HSE06's_gap": 25, "G₀W₀'s_level_above_its_valence_band_eV": 1.32, "as_percent_of_its_gap": 23, "steps": [{"from_charge": 2, "to_charge": 3, "G₀W₀'s_level_with_the_atoms_held_eV": 0.57, "r²SCAN's_relaxation_energy_eV": 0.76, "change_in_a_larger_supercell_eV": -0.01}]}}}}, "HSE06": {"method": {"name": "HSE06 supercell at one k-point, with the atoms relaxed from where r²SCAN left them after a search in PBEsol, and also from where the other hybrid did, and corrected for its size, with r²SCAN's changes of energy in a larger supercell of 190 atoms", "program": "Our DFT code, after the semilocal runs in VASP 6.6.1, with our own scripts for the search, the relaxations and the size correction", "known_error": "As it's run here, against 45 measured levels of 3d metals on a site (19 in Si or Ge), this method was 0.18 eV off on average, or 16% of the gap (101% at worst), where guessing mid-gap is 24% off. Any that it didn't find in the gap (7) count as at its edge. That missed our pass mark, since it often mistook the change from one guest to another. As it's run here, 30 levels of 3d metals were 0.18 eV from measured ones on average, or 21% of their mean depth. Any that it didn't find in the gap (5) count as at its edge. The tests of the method as it's run here weren't blind: the calculation, and our rules for which values count, were refined after results on those cases had been seen, though nothing was fitted to them."}, "values": {"host_band_gap_eV": 5.43, "stable_charges": null, "transition_levels": [{"charges": "+4/+3", "above_valence_band_eV": 0.41, "below_conduction_band_eV": 5.02}, {"charges": "+3/+2", "above_valence_band_eV": 0.95, "below_conduction_band_eV": 4.48}, {"charges": "+2/+1", "above_valence_band_eV": 1.91, "below_conduction_band_eV": 3.52}, {"charges": "+1/0", "above_valence_band_eV": 4.6, "below_conduction_band_eV": 0.83}], "capture_of_a_carrier": {"charge_before": 2, "captures": "electron", "zero_phonon_line_eV": 3.52, "relaxation_energy_eV": 1.16, "mean_phonon_energy_meV": 72, "huang_rhys_factor": 16.2, "classical_barrier_to_nonradiative_capture_eV": 1.2, "emission_peak_if_radiative_eV": 2.36, "emission_width_at_300_K_eV": 0.72}}}, "DD-RSH-CAM": {"method": {"name": "DD-RSH-CAM supercell at one k-point, with the atoms relaxed from where r²SCAN left them after a search in PBEsol, and corrected for its size, with r²SCAN's changes of energy in a larger supercell of 190 atoms", "program": "Our DFT code, after the semilocal runs in VASP 6.6.1, with our own scripts for the search, the relaxations and the size correction", "known_error": "As it's run here, against 42 measured levels of 3d metals on a site (19 in Si or Ge), this method was 0.23 eV off on average, or 19% of the gap (89% at worst), where guessing mid-gap is 24% off. Any that it didn't find in the gap (7) count as at its edge. That missed our pass mark, since it often mistook the change from one guest to another. It gave no value for 3 more. As it's run here, 27 levels of 3d metals were 0.44 eV from measured ones on average, or 51% of their mean depth. We count that as a miss. Any that it didn't find in the gap (7) count as at its edge. It gave no value for 3 more, which may be the harder ones. The tests of the method as it's run here weren't blind: the calculation, and our rules for which values count, were refined after results on those cases had been seen, though nothing was fitted to them."}, "values": {"stable_charges": null, "transition_levels": null}}}, "formation_energy_from_the_elements_in_mid_gap": {"about": "The guest comes from its element at 0 K, and any atom that it replaces returns to its own, so no compound limits their chemical potentials. The Fermi level is in the middle of HSE06's gap, and each method has its own lowest charge there. The elements have r²SCAN's structures and magnetic orders in each method, but for weak moments and moves worth under 0.05 eV, and any change that r²SCAN found in a larger supercell is added in each. Unless it's noted otherwise, the r²SCAN and rev-vdW-DF2 values are VASP's, shifted by our DFT code's difference from it on single points in r²SCAN. The HSE06 value comes from the same code and supercells as its levels, with no dispersion forces. The rev-vdW-DF2 value comes from single points in VASP on r²SCAN's structures and spins, at each charge within 0.5 eV of the lowest in r²SCAN. HSE06's and rev-vdW-DF2's formation energies haven't been checked against measurements. The charge in mid-gap is +1 in r²SCAN, +1 in HSE06, +2 in rev-vdW-DF2. HSE06's value rests on elemental Co, and a hybrid is poorly suited to a magnetic metal.", "r²SCAN": {"program": "VASP, shifted towards our DFT code", "charge": 1, "energy_eV": 2.04}, "HSE06": {"program": "our DFT code", "charge": 1, "energy_eV": 0.88, "by_charge_with_fermi_level_at_valence_band_top_eV": {"+4": -5.1, "+3": -4.69, "+2": -3.74, "0": 2.77}}, "rev-vdW-DF2": {"program": "VASP, shifted towards our DFT code", "charge": 2, "energy_eV": 2.64}}, "explaining_quantities": {"about": "These are for the first supercell, and the charges that came out stable, except those whose energy is only an estimate. Each functional relaxes from the last one's structure, and stops once it's predicted to gain under 8 meV more (16 in r²SCAN, after its first step), so distances may be a few hundredths of an Å off its own minimum, or still the last one's. One k-point can split bonds that should be equal, by as much as 6% for a soft centre in a narrow gap, and so a splitting of that size doesn't show a real distortion. A guest's move off its site may be false too. Orbitals are Kohn–Sham ones at the supercell's one k-point, which misses the band edges, and count from that functional's own valence-band top with no correction for the cell's charge, so they aren't transition levels. The nearest atoms needn't all be bonded.", "host_band_edges_on_r²SCAN's_structure_with_the_mean_potentials_aligned": {"r²SCAN": {"valence_band_top_eV": 0.0, "conduction_band_bottom_eV": 4.33}, "HSE06": {"valence_band_top_eV": -0.72, "conduction_band_bottom_eV": 4.71}}, "host_static_permittivity_in_r²SCAN_principal_values": [34.2, 39.5, 39.5], "r²SCAN": {"moments_and_shares": "within VASP's atomic spheres", "nearest_atoms_of_the_replaced_atom_Å": {"O": [2.03, 2.03, 2.03, 2.27, 2.28, 2.28]}, "by_charge": {"+5": {"nearest_atoms_Å": {"O": [1.81, 1.81, 1.82, 1.9, 1.91, 1.92]}, "guest_off_its_site_Å": 0.29, "largest_move_of_a_host_atom_Å": 0.34, "the_cell's_moment_μB": 3, "moment_on_the_guest_μB": 1.26, "highest_filled_orbital": {"eV": -0.05, "percent_on_the_guest": 1}, "lowest_empty_orbital": {"eV": 0.51, "percent_on_the_guest": 41}}, "+4": {"nearest_atoms_Å": {"O": [1.78, 1.85, 1.9, 1.9, 1.92, 1.94]}, "guest_off_its_site_Å": 0.29, "largest_move_of_a_host_atom_Å": 0.35, "the_cell's_moment_μB": 2, "moment_on_the_guest_μB": 1.18, "highest_filled_orbital": {"eV": 0.05, "percent_on_the_guest": 34}, "lowest_empty_orbital": {"eV": 0.61, "percent_on_the_guest": 55}}, "+3": {"nearest_atoms_Å": {"O": [1.86, 1.88, 1.91, 1.92, 1.93, 1.96]}, "guest_off_its_site_Å": 0.3, "largest_move_of_a_host_atom_Å": 0.28, "the_cell's_moment_μB": 1, "moment_on_the_guest_μB": 0.86, "highest_filled_orbital": {"eV": 0.15, "percent_on_the_guest": 47}, "lowest_empty_orbital": {"eV": 1.06, "percent_on_the_guest": 75}}, "+2": {"nearest_atoms_Å": {"O": [1.92, 1.92, 1.93, 1.98, 1.98, 1.98]}, "guest_off_its_site_Å": 0.32, "largest_move_of_a_host_atom_Å": 0.19, "the_cell's_moment_μB": 0, "highest_filled_orbital": {"eV": 0.66, "percent_on_the_guest": 73}, "lowest_empty_orbital": {"eV": 3.11, "percent_on_the_guest": 68}}, "+1": {"nearest_atoms_Å": {"O": [2.03, 2.03, 2.04, 2.18, 2.18, 2.2]}, "guest_off_its_site_Å": 0.06, "largest_move_of_a_host_atom_Å": 0.06, "the_cell's_moment_μB": 3, "moment_on_the_guest_μB": 2.66, "highest_filled_orbital": {"eV": 1.79, "percent_on_the_guest": 89}, "lowest_empty_orbital": {"eV": 3.64, "percent_on_the_guest": 83}}, "0": {"nearest_atoms_Å": {"O": [2.14, 2.14, 2.14, 2.14, 2.15, 2.15]}, "guest_off_its_site_Å": 0.3, "largest_move_of_a_host_atom_Å": 0.1, "the_cell's_moment_μB": 2, "moment_on_the_guest_μB": 2.03, "highest_filled_orbital": {"eV": 3.11, "percent_on_the_guest": 91}, "lowest_empty_orbital": {"eV": 4.45, "percent_on_the_guest": 2}}}}, "HSE06": {"moments_and_shares": "Hirshfeld's and Voronoi's, in our DFT code", "nearest_atoms_of_the_replaced_atom_Å": {"O": [2.04, 2.04, 2.05, 2.28, 2.28, 2.29]}, "by_charge": {"+6": {"is_settled": false, "nearest_atoms_Å": {"O": [1.78, 1.84, 1.85, 1.88, 1.88, 1.91]}, "guest_off_its_site_Å": 0.36, "largest_move_of_a_host_atom_Å": 0.38, "the_cell's_moment_μB": 4, "moment_on_the_guest_μB": 0.72, "highest_filled_orbital": {"eV": 0.01, "percent_on_the_guest": 3}, "lowest_empty_orbital": {"eV": 1.97, "percent_on_the_guest": 12}}, "+4": {"is_settled": false, "nearest_atoms_Å": {"O": [1.84, 1.84, 1.89, 1.91, 1.94]}, "guest_off_its_site_Å": 0.35, "largest_move_of_a_host_atom_Å": 0.4, "the_cell's_moment_μB": 2, "moment_on_the_guest_μB": 1.09, "highest_filled_orbital": {"eV": -0.05, "percent_on_the_guest": 2}, "lowest_empty_orbital": {"eV": 1.88, "percent_on_the_guest": 9}}, "+3": {"is_settled": false, "nearest_atoms_Å": {"O": [1.87, 1.87, 1.88, 1.88, 1.92, 1.93]}, "guest_off_its_site_Å": 0.33, "largest_move_of_a_host_atom_Å": 0.3, "the_cell's_moment_μB": 1, "moment_on_the_guest_μB": 1.07, "highest_filled_orbital": {"eV": -0.07, "percent_on_the_guest": 0}, "lowest_empty_orbital": {"eV": 2.92, "percent_on_the_guest": 77}}, "+2": {"is_settled": false, "nearest_atoms_Å": {"O": [1.87, 1.98, 2.04, 2.05, 2.06, 2.13]}, "guest_off_its_site_Å": 0.17, "largest_move_of_a_host_atom_Å": 0.19, "the_cell's_moment_μB": 4, "moment_on_the_guest_μB": 3.17, "highest_filled_orbital": {"eV": 0.0, "percent_on_the_guest": 8}, "lowest_empty_orbital": {"eV": 3.43, "percent_on_the_guest": 81}}, "+1": {"is_settled": false, "nearest_atoms_Å": {"O": [2.04, 2.04, 2.04, 2.19, 2.2, 2.21]}, "guest_off_its_site_Å": 0.06, "largest_move_of_a_host_atom_Å": 0.06, "the_cell's_moment_μB": 3, "moment_on_the_guest_μB": 2.69, "highest_filled_orbital": {"eV": 0.93, "percent_on_the_guest": 76}, "lowest_empty_orbital": {"eV": 5.45, "percent_on_the_guest": 32}}, "0": {"is_settled": false, "nearest_atoms_Å": {"O": [2.16, 2.17, 2.17, 2.17, 2.17, 2.18]}, "guest_off_its_site_Å": 0.3, "largest_move_of_a_host_atom_Å": 0.1, "the_cell's_moment_μB": 2, "moment_on_the_guest_μB": 2.01, "highest_filled_orbital": {"eV": 3.38, "percent_on_the_guest": 71}, "lowest_empty_orbital": {"eV": 5.6, "percent_on_the_guest": 1}}}}}, "structure": {"host": {"relaxed_in": "r²SCAN", "relaxed_by": "our DFT code", "cell": {"a": 5.137, "c": 13.801}, "sites": [["Li", "6a", 0, 0, 0], ["Ta", "6a", 0, 0, 0.2171], ["O", "18b", 0.0471, 0.3436, 0.286]], "starting_structure": "a measured one from the Crystallography Open Database"}, "defect_in_r²SCAN": {"supercell_vectors_Å": [[5.137, -8.898, 0.0], [-5.137, -8.898, 0.0], [-5.137, -2.966, -9.201]], "the_16_nearest_atoms_from_the_guest_by_charge_Å": {"+5": [["O", 1.6, -0.02, -0.84], ["O", -0.83, -1.38, -0.84], ["O", -0.78, 1.41, -0.83], ["O", 0.59, -1.32, 1.25], ["O", 0.85, 1.17, 1.25], ["O", -1.44, 0.16, 1.25], ["Ta", -0.01, 0.0, 2.85], ["Ta", -0.04, -3.09, 0.38], ["Ta", 2.69, 1.53, 0.38], ["Ta", -2.67, 1.58, 0.38], ["O", 1.49, -2.75, -0.95], ["O", -3.13, 0.11, -0.97], ["O", 1.64, 2.68, -0.95], ["Li", -2.59, -1.49, 1.9], ["Li", 2.58, -1.47, 1.92], ["Li", -0.01, 3.0, 1.91]], "+4": [["O", -0.79, -1.36, -0.84], ["O", -0.77, 1.45, -0.85], ["O", -1.42, 0.16, 1.24], ["O", 0.87, 1.16, 1.22], ["O", 0.63, -1.32, 1.24], ["O", 1.73, 0.01, -0.88], ["Ta", 0.03, 0.0, 2.84], ["Ta", -2.63, 1.58, 0.36], ["Ta", 0.01, -3.08, 0.37], ["Ta", 2.71, 1.49, 0.35], ["O", -3.13, 0.1, -0.97], ["O", 1.52, -2.79, -0.96], ["O", 1.7, 2.74, -0.95], ["Li", 0.03, 2.98, 1.92], ["Li", 2.62, -1.47, 1.91], ["Ta", 2.58, -1.51, -1.94]], "+3": [["O", -0.8, 1.44, -0.86], ["O", 0.85, 1.16, 1.21], ["O", 0.62, -1.34, 1.22], ["O", -1.46, 0.11, 1.24], ["O", -0.86, -1.49, -0.87], ["O", 1.74, -0.03, -0.89], ["Ta", 0.0, -0.03, 2.82], ["Ta", -2.63, 1.54, 0.35], ["Ta", 2.69, 1.46, 0.33], ["Ta", -0.03, -3.07, 0.34], ["O", -3.18, 0.08, -0.98], ["O", 1.69, 2.71, -0.97], ["O", 1.53, -2.84, -0.98], ["Li", 0.0, 2.97, 1.94], ["Li", -2.56, -1.53, 1.92], ["Ta", -2.59, -1.47, -1.94]], "+2": [["O", 0.62, -1.34, 1.22], ["O", 0.85, 1.21, 1.22], ["O", -1.48, 0.14, 1.22], ["O", 1.75, -0.01, -0.92], ["O", -0.87, 1.53, -0.91], ["O", -0.89, -1.51, -0.91], ["Ta", 0.0, 0.0, 2.77], ["Ta", 2.64, 1.49, 0.33], ["Ta", -0.03, -3.03, 0.33], ["Ta", -2.61, 1.54, 0.33], ["O", 1.53, -2.82, -1.0], ["O", -3.21, 0.09, -1.01], ["O", 1.68, 2.74, -1.0], ["Ta", 0.03, 2.96, -1.94], ["Ta", 2.55, -1.5, -1.94], ["Ta", -2.58, -1.46, -1.94]], "+1": [["O", -0.98, 1.63, -0.71], ["O", 1.9, 0.03, -0.72], ["O", -0.93, -1.67, -0.71], ["O", 0.63, -1.41, 1.53], ["O", 0.9, 1.25, 1.54], ["O", -1.56, 0.15, 1.55], ["Ta", -0.01, -0.01, 2.97], ["Ta", 2.6, 1.5, 0.62], ["Ta", -2.62, 1.5, 0.62], ["Ta", -0.02, -3.02, 0.61], ["O", 1.65, 2.75, -0.72], ["O", -3.21, 0.06, -0.73], ["O", 1.55, -2.82, -0.72], ["Ta", 0.01, 2.98, -1.7], ["Ta", 2.57, -1.52, -1.7], ["Ta", -2.61, -1.49, -1.7]], "0": [["O", 0.9, 1.34, 1.4], ["O", -1.0, 1.63, -0.96], ["O", 1.91, 0.02, -0.96], ["O", -1.63, 0.1, 1.39], ["O", 0.72, -1.47, 1.39], ["O", -0.93, -1.69, -0.96], ["Ta", -0.01, -0.01, 2.72], ["Ta", 2.54, 1.47, 0.37], ["Ta", -2.57, 1.46, 0.38], ["Ta", 0.0, -2.97, 0.38], ["O", 1.65, 2.75, -0.97], ["O", -3.22, 0.04, -0.97], ["O", 1.55, -2.83, -0.97], ["Ta", 0.0, 2.96, -1.93], ["Ta", 2.56, -1.51, -1.93], ["Ta", -2.58, -1.5, -1.93]]}}}, "notes": {"on all the methods": ["Charges from +6 to 0 were calculated, in a supercell of 80 atoms whose images lie 10.3 Å apart. There, at one mean-value k-point, away from Γ, VASP relaxed 151 defect structures with PBEsol, and then, with r²SCAN, the best at each charge that the defect held. A relaxation stops, often at its first step in the second functional, once it is predicted to gain under 4 meV more in the first or 8 meV in the second (16 after its first step), and that gain is counted. One that runs out of steps may have up to 50 meV left. The size correction (after Kumagai and Oba) uses a static permittivity of 34 to 39 by axis. Of the structures in PBEsol, 76 began from random distortions, at charges of +6, +5, +4, +3, +2, +1 and 0. Where PBEsol left other forms near the best there, the lowest few were relaxed in r²SCAN too. Last, six in PBEsol began from the best structure of a nearby charge. That stage found no clearly lower state that is counted. Since the first supercell's size can decide between close structures, four more of them, at charges of +5, +4 and +3, were relaxed in r²SCAN in a larger one too. For the charge +5 such a structure lies 0.16 eV (3% of HSE06's gap) below the earlier choice there, and 0.18 eV above it in the first supercell. It takes that one's place in both cells. For the charge +4 such a structure lies 0.22 eV (4% of HSE06's gap) below the earlier choice there, and 0.07 eV above it in the first supercell. It takes that one's place in both cells. For the charge +3 such a structure lies 0.27 eV (5% of HSE06's gap) below the earlier choice there, and 0.03 eV above it in the first supercell. It takes that one's place in both cells. A structure that was replaced didn't go on to the hybrids, in which it could be the lower.", "Every value leaves out spin–orbit coupling, which in r²SCAN narrows the host's gap by 0.12 eV (3%).", "The host was relaxed with its symmetry kept. On a coarser k-mesh that both codes took, VASP's gap with the supercell's PAW files differs from our DFT code's in HSE06 by −0.098 eV (−1.8%), and in DD-RSH-CAM by −0.198 eV (−3.0%). The conduction-band bottom is set by our DFT code's gap, so depths below it from VASP's cells would change by as much against VASP's own.", "DD-RSH-CAM's share of exact exchange comes from the electronic permittivity in r²SCAN, and wasn't made self-consistent. Fitted to the screening in the random-phase approximation on r²SCAN's bands, its inverse range is 1.42 Å⁻¹.", "The search can still miss a lower structure. In 91 settled defects of a random sample, twelve further random starting structures at each charge that they held lowered the least energy at some Fermi level by over 0.1 eV in 11, in r²SCAN's first supercell. The median of those falls was 0.4 eV (17% of the gap), and the largest 1.9 eV. Counting unstable charges too, 27 of 424 states fell by over 0.1 eV. This record's values include no such further random structures.", "To scale any error here, 0.1 eV is 1.8% of this crystal's gap in HSE06. The tests and other runs of ours that the methods' notes cite mostly used earlier builds of the programs."], "on r²SCAN": ["Aligned by the mean electrostatic potential, HSE06's valence-band top lies 0.72 eV below r²SCAN's, and its conduction-band bottom 0.38 eV above r²SCAN's, whose gap is 4.33 eV with the supercell's settings. Unless it is said below, a deep level stays put while those edges move, so its depth changes by that edge's shift.", "With r²SCAN, VASP also relaxed the states that are stable or nearly so in a larger supercell, of 190 atoms whose images lie 13.7 Å apart, and corrected them likewise. That changed their energies by +0.12 eV at +5, −0.01 eV at +4, −0.09 eV at +3, −0.10 eV at +2, 0.00 eV at +1 and −0.01 eV at 0. One more state was run in that cell, but at a charge of +6, a carrier that was held in the first cell didn't stay localised there by our test, which can be too strict, so its energy is less sure. The results include those changes, while the structures and the relaxation that follows a capture are the first cell's. Any other charge takes the change of the nearest one that was repeated, or of that one's earlier structure where the larger cell chose another. Counting from the valence-band top, and with the structures that the larger cell chose, the first cell alone gave (+5/+4) at 0.72 eV; (+4/+3) at 0.89 eV; (+3/+2) at 1.36 eV; (+2/+1) at 2.38 eV; (+1/0) at 4.11 eV. A still larger cell might move (+5/+4) by up to as much again, either way.", "At a charge of +2, it has 6 O at 1.92 to 1.98 Å, where Li had 6 O at 2.04 to 2.28 Å, and lies 0.3 Å off the site. At a charge of +1, with three unpaired electrons and 90% of the atoms' spin on one Co, it has 6 O at 2.03 to 2.20 Å, where Li had 6 O at 2.04 to 2.28 Å. At a charge of +3, with one unpaired electron and 78% of the atoms' spin on one Co, it has 6 O at 1.86 to 1.96 Å, where Li had 6 O at 2.04 to 2.28 Å, and lies 0.3 Å off the site. At a charge of +4, with two unpaired electrons and 57% of the atoms' spin on one Co, it has 6 O at 1.78 to 1.94 Å, where Li had 6 O at 2.04 to 2.28 Å, and lies 0.3 Å off the site. At a charge of 0, with two unpaired electrons and 88% of the atoms' spin on one Co, it has 6 O at 2.14 Å, where Li had 6 O at 2.04 to 2.28 Å, and lies 0.3 Å off the site.", "At a charge of +6 it or the atoms near it can rearrange, but the best such structure that was found isn't stable: it has 6 O at 1.81 to 1.92 Å, where Li had 6 O at 2.04 to 2.28 Å (of which 3 O are now 3.67 Å away), and lies 1.5 Å off the site, and 2 Li atoms have moved 0.9 to 1.1 Å off their sites.", "At a charge of +3 the defect can capture an electron from the conduction-band bottom, which frees 4.09 eV. The atoms then move, by 1.6 amu^½ Å in mass-weighted distance, and give 0.76 eV to phonons, so the emission peaks at 3.33 eV. Of that relaxation, 0.36 eV is the correction for the cell's size, mostly for the ions' polarisation beyond it. The motion and its forces are only those within the cell. By the forces that set off that motion, the phonons' mean energy is 71 meV, and so the Huang–Rhys factor is 11. That makes the band 0.55 eV wide at half its height in the cold, and 0.58 eV at 300 K. The two states' parabolas cross 3.7 eV up, which is the classical barrier to capture without light. Any error in HSE06's gap passes into these energies. Stiff modes rule the phonons' mean energy, so the Huang–Rhys factor is a lower bound. This isn't the light of a transition within Co's own d or f shells, which wasn't calculated. In our tests of an earlier version of this method in GaN, emission peaks were 0.15 to 0.9 eV too low, or 4 to 26% of its gap.", "Where Co has a partly filled d or f shell, its levels are less sure, since r²SCAN misplaces such a shell. At a charge of +6 a state with four unpaired electrons lay lowest in PBEsol, but had some of its charge in a band. So the one that was kept, with no unpaired electrons, may be an excited state, and that charge more stable than it seems. No run was made at a negative charge, since the search stops where PBEsol shows no level of the defect's own for more electrons, so such a state isn't ruled out. At a charge of +5 the correction for the cell's size is 1.6 eV. It takes the charge as a point, and hasn't been tested here at so high a charge, so what rests on that state is less sure than usual.", "No formation energy is given at a charge of +6, where the spin that lay lowest in PBEsol had some of its charge in a band, so that the one that was kept may be an excited state.", "O₂ is taken as no richer than at 1000 K and 1 bar, and all else is at 0 K. With the Fermi level less than 3.23 eV above the valence-band top its energy is below zero, so it would form until it had pushed the Fermi level back.", "The size correction reaches 1.6 eV in the first supercell, so the energy at a charge of +5 is less sure. The level (+5/+4) lies inside r²SCAN's own valence band, and would leave the gap if it moved with that edge to HSE06's. By this method, the last hole at a charge of +5 and +4 is bound hardly more deeply, if at all, than one that traps itself in the perfect crystal, which gains 0.79 eV with its self-interaction avoided. So it may belong or pass to the host, and those charges may not be stable. The charge +4 is stable by only 0.11 eV, which is within this method's error, so it may not be stable at all. Its structure at a charge of +5 isn't described here, and may differ by bonds that are broken or made. In such a compound of Ta, HSE06's gap may be too wide as well as too narrow, and the levels' depths err with it. The edges' error also passes into the formation energies of charged states, and of those with a shallow or localised carrier.", "The chemical potentials rest on energies at 0 K in r²SCAN, by our DFT code, of the elements, the host and any competing phases, each relaxed within its symmetry and searched for lower magnetic states in small cells. Those phases were picked from lists of known and predicted crystals by earlier calculations and learned potentials' estimates, so one may have been missed. Unmeasured cells that seem to be only the host with a little of the guest weren't counted.", "Only the nearest neighbours are listed, so longer bonds may be left out."], "on HSE06": ["Our DFT code then relaxed the perfect cell and 15 of the defect's structures in HSE06, on the same lattice. The perfect cell's atoms moved by up to 0.02 Å, which gained 0.08 eV, and the defect's structures were given the same moves beforehand. The valence-band top and the gap of 5.43 eV are HSE06's by our DFT code for the crystal's own cell, whose atoms were relaxed likewise, but on a k-mesh and with its symmetry kept. That narrowed the gap by 0.01 eV.", "At a charge of +6 the last holes include some on the host's atoms, up to 5.8 Å from the guest. Their level of 0.36 eV is hardly deeper, if at all, than that of a hole in the perfect crystal, which we estimate at 0.59 eV. So that charge isn't counted. Whether a charge more positive than +4 is stable isn't known.", "At each structure's end our DFT code searched for a lower electronic state, with the net spin free. The atoms were held in that search, so it can miss a state that is lower only once they have moved. For the states that count it found none more than 0.03 eV lower.", "At a charge of +6 the defect was also relaxed from the structure and spin that it has in DD-RSH-CAM, which gave no clearly lower state that it holds tightly. At a charge of +5 the defect was also relaxed from the structure and spin that it has in DD-RSH-CAM, which gave no clearly lower state that it holds tightly. At a charge of +4 the defect was also relaxed from the structure and spin that it has in DD-RSH-CAM, which gave no clearly lower state that it holds tightly. At a charge of +3 the defect was also relaxed from the structure and spin that it has in DD-RSH-CAM, which gave no clearly lower state that it holds tightly.", "With r²SCAN, VASP also relaxed the states that are stable or nearly so in a larger supercell, of 190 atoms whose images lie 13.7 Å apart, and corrected them likewise. That changed their energies by +0.12 eV at +5, −0.01 eV at +4, −0.09 eV at +3, −0.10 eV at +2, 0.00 eV at +1 and −0.01 eV at 0. One more state was run in that cell, but at a charge of +6, a carrier that was held in the first cell didn't stay localised there by our test, which can be too strict, so its energy is less sure. HSE06 wasn't run in that cell, and its energies at those charges are given the same changes. A still larger cell might move a level by up to as much again, either way. Any other charge takes the change of the nearest one that was repeated, or of that one's earlier structure where the larger cell chose another.", "As the Fermi level rises through the gap, the defect's charge seems to go from +6 to +4, then +3, then +2, then +1, then 0. (+6/+4) isn't settled, and came out 0.36 eV above the valence-band top and 5.06 eV below the conduction-band bottom. It takes more than one electron at once, but there the charge +5 lies 0.06 eV higher, so near that a negative U isn't shown. (+4/+3) lies 0.41 eV above the valence-band top and 5.02 eV below the conduction-band bottom. (+3/+2) lies 0.95 eV above the valence-band top and 4.48 eV below the conduction-band bottom. (+2/+1) lies 1.91 eV above the valence-band top and 3.52 eV below the conduction-band bottom. (+1/0) lies 4.60 eV above the valence-band top and 0.83 eV below the conduction-band bottom. No negative state was found to be stable in the gap.", "Counting from the valence-band top, the study from r²SCAN's energies, in HSE06's gap of 5.44 eV on r²SCAN's structure, has (+5/+4) at 0.59 eV; (+4/+3) at 0.81 eV; (+3/+2) at 1.35 eV; (+2/+1) at 2.48 eV; (+1/0) at 4.09 eV.", "At a charge of +2, with four unpaired electrons and 79% of the atoms' spin on one Co, it has 6 O at 1.87 to 2.13 Å, where Li had 6 O at 2.05 to 2.29 Å. At a charge of +3, with one unpaired electron and 87% of the atoms' spin on one Co, it has 6 O at 1.87 to 1.93 Å, where Li had 6 O at 2.05 to 2.29 Å, and lies 0.3 Å off the site. At a charge of +1, with three unpaired electrons and 90% of the atoms' spin on one Co, it has 6 O at 2.04 to 2.21 Å, where Li had 6 O at 2.05 to 2.29 Å. At a charge of 0, with two unpaired electrons and 89% of the atoms' spin on one Co, it has 6 O at 2.17 Å, where Li had 6 O at 2.05 to 2.29 Å, and lies 0.3 Å off the site.", "The defect's own relaxation in HSE06 gained 0.85 eV at +6, 0.21 eV at +5, 0.22 eV at +4, 0.05 eV at +3, 0.03 eV at +2, 0.01 eV at +1 and 0.02 eV at 0.", "At a charge of +2 the defect can capture an electron from the conduction-band bottom, which frees 3.52 eV. The atoms then move, by 1.9 amu^½ Å in mass-weighted distance, and give 1.16 eV to phonons, so the emission peaks at 2.36 eV. Of that relaxation, 0.40 eV is the correction for the cell's size, mostly for the ions' polarisation beyond it. The motion and its forces are only those within the cell. By the forces that set off that motion, the phonons' mean energy is 72 meV, and so the Huang–Rhys factor is 16. That makes the band 0.68 eV wide at half its height in the cold, and 0.72 eV at 300 K. The two states' parabolas cross 1.2 eV up, which is the classical barrier to capture without light. Any error in HSE06's gap passes into these energies. Stiff modes rule the phonons' mean energy, so the Huang–Rhys factor is a lower bound. This isn't the light of a transition within Co's own d or f shells, which wasn't calculated. This hybrid's light, as it's calculated here, wasn't checked against measurement.", "Where Co has a partly filled d or f shell, its levels are less sure, since its starting structures and spins come from semilocal functionals, and a hybrid too can misplace such a shell. No run was made at a negative charge, since the search stops where PBEsol shows no level of the defect's own for more electrons, so such a state isn't ruled out. At a charge of +6 the correction for the cell's size is 0.9 eV. It takes the charge as a point, and hasn't been tested here at so high a charge, so what rests on that state is less sure than usual.", "These further numbers aren't settled. Another state at a charge of +6 isn't counted, since our DFT code's search led to an electronic state 1.07 eV lower, for which there is no sound result. If it is counted, then by HSE06's own states, at +6, +5, +4, +3, +2, +1 and 0, the uncounted state at a charge of +6 misses being stable by 0.45 eV.", "In the study in r²SCAN, the last hole at a charge of +4 is bound hardly more deeply, if at all, than one that traps itself in the perfect crystal, which gains 0.79 eV with its self-interaction avoided. So it may belong or pass to the host, and that charge may not be stable. In such a compound of Ta, HSE06's gap may be too wide as well as too narrow, and the levels' depths err with it.", "The search can miss holes that are trapped on separate anions, and the hybrid was given a further start for them only where its notes say so, on one choice of atoms. So a state with several holes may lie lower than any here, by some tenths of an eV or more, which would move or add levels on the valence band's side.", "Only the nearest neighbours are listed, so longer bonds may be left out."], "on DD-RSH-CAM": ["Our DFT code then relaxed the perfect cell and eleven of the defect's structures in DD-RSH-CAM, on the same lattice. The perfect cell's atoms moved by up to 0.04 Å, which gained 0.30 eV, and the defect's structures were given the same moves beforehand. The valence-band top and the gap of 6.54 eV are DD-RSH-CAM's by our DFT code for the crystal's own cell, whose atoms were relaxed likewise, but on a k-mesh and with its symmetry kept. That narrowed the gap by 0.01 eV. DD-RSH-CAM's share of exact exchange falls from 100% at short range to 22% at long range, which is the inverse of the crystal's electronic permittivity, and is half way between at 0.3 Å. Where a band edge is made of d levels whose shell isn't full, DD-RSH-CAM's gap can be far too wide: by 1 to 3 eV in the monoxides from MnO to NiO (Liu et al., 2020, J. Phys.: Condens. Matter 32, 015502). In our tests it is 0.7 eV too wide in TiO₂, whose shell is empty, and in LiCoO₂, whose cobalt has no moment, it is 6.5 eV where HSE06 gives 4.2.", "At each structure's end our DFT code searched for a lower electronic state, with the net spin free. The atoms were held in that search, so it can miss a state that is lower only once they have moved. At a charge of +6 the state that counts is that search's, with six unpaired electrons, and lies 0.85 eV below the state with four unpaired electrons from which the search began, which is part of its gain on relaxing. At a charge of +5 the state that counts is that search's, with seven unpaired electrons, and lies 0.74 eV below the state with three unpaired electrons from which the search began, which is part of its gain on relaxing. At a charge of +4 the state that counts is that search's, with six unpaired electrons, and lies 0.12 eV below the state with two unpaired electrons from which the search began, which is part of its gain on relaxing. At a charge of +3 the state that counts is that search's, with five unpaired electrons, and lies 0.97 eV below the state with five unpaired electrons from which the search began, which is part of its gain on relaxing. At a charge of +2 the state that counts is that search's, with four unpaired electrons, and lies 1.38 eV below the state with no net spin from which the search began, which is part of its gain on relaxing.", "With r²SCAN, VASP also relaxed the states that are stable or nearly so in a larger supercell, of 190 atoms whose images lie 13.7 Å apart, and corrected them likewise. That changed their energies by +0.12 eV at +5, −0.01 eV at +4, −0.09 eV at +3, −0.10 eV at +2, 0.00 eV at +1 and −0.01 eV at 0. One more state was run in that cell, but at a charge of +6, a carrier that was held in the first cell didn't stay localised there by our test, which can be too strict, so its energy is less sure. DD-RSH-CAM wasn't run in that cell, and its energies at those charges are given the same changes. A still larger cell might move a level by up to as much again, either way. Any other charge takes the change of the nearest one that was repeated, or of that one's earlier structure where the larger cell chose another.", "Its levels in DD-RSH-CAM aren't settled, since not every run finished soundly.", "Counting from the valence-band top, the study from r²SCAN's energies, in HSE06's gap of 5.4 eV, has (+5/+4) at 0.59 eV; (+4/+3) at 0.81 eV; (+3/+2) at 1.35 eV; (+2/+1) at 2.48 eV; (+1/0) at 4.09 eV. That puts (+5/+4) 4.85 eV, (+4/+3) 4.63 eV, (+3/+2) 4.09 eV, (+2/+1) 2.96 eV and (+1/0) 1.34 eV below HSE06's conduction-band bottom.", "These further numbers aren't settled. Another state at a charge of +6 isn't counted, since our DFT code's search led to an electronic state 1.00 eV lower, for which there is no sound result. If it is counted, then by DD-RSH-CAM's own states, at +6, +5, +4, +3, +2, +1 and 0, (+6/+4) lies 1.15 eV above the valence-band top, (+4/+3) lies 1.20 eV above the valence-band top, (+3/+2) lies 1.45 eV above the valence-band top, (+2/+1) lies 2.63 eV above the valence-band top and (+1/0) lies 0.42 eV below the conduction-band bottom."]}, "run_times": ["HSE06 single point, with a search for lower states, in our DFT code, 2 runs (80 atoms): 482 to 1,887 s each on 8 vCPUs (AMD EPYC, Intel Xeon).", "HSE06 relaxation, with a search for lower states, in our DFT code, 17 runs (80 atoms): 239 to 15,393 s each on 8 vCPUs (AMD EPYC, Intel Xeon).", "HSE06 band edges of the host in our DFT code (10 atoms): 16 s on 16 vCPUs (AMD EPYC).", "HSE06 relaxation of the host's own cell in our DFT code (10 atoms): 72 s on 8 vCPUs (Intel Xeon).", "HSE06 band edges of the host in our DFT code (10 atoms): 183 s on 8 vCPUs (Intel Xeon).", "DD-RSH-CAM single point, with a search for lower states, in our DFT code (80 atoms): 613 s on 8 vCPUs (AMD EPYC).", "DD-RSH-CAM relaxation, with a search for lower states, in our DFT code, 13 runs (80 atoms): 610 to 37,728 s each on 8 vCPUs (AMD EPYC, Intel Xeon).", "DD-RSH-CAM band edges of the host in our DFT code (10 atoms): 32 s on 16 vCPUs (AMD EPYC).", "DD-RSH-CAM relaxation of the host's own cell in our DFT code (10 atoms): 115 s on 8 vCPUs (AMD EPYC).", "DD-RSH-CAM band edges of the host in our DFT code (10 atoms): 120 s on 8 vCPUs (AMD EPYC).", "HSE06 single point of a reference in our DFT code, 2 runs (1 to 2 atoms): 10 to 372 s each on 8 vCPUs (AMD EPYC).", "r²SCAN single point, with a search for lower states, in our DFT code, 7 runs (80 atoms): 76 to 621 s each on 8 vCPUs (AMD EPYC, Intel Xeon).", "r²SCAN single point of a reference in our DFT code, 2 runs (1 to 2 atoms): 3 to 17 s each on 8 vCPUs (AMD EPYC).", "G₀W₀ of the host in our DFT code (10 atoms): 7 s on 16 vCPUs (AMD EPYC).", "G₀W₀ of a doped supercell in our DFT code (80 atoms): 70 s on 16 vCPUs (AMD EPYC)."]}